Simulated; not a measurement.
{"formula": "La5Ni6In11", "space_group": "Cmmm", "property": "Bader charges", "method": {"name": "r²SCAN, with Bader's analysis of the density", "program": "our DFT code", "known_error": "In our tests on over 100 crystals, our DFT code's and VASP's mean charges of an element differed by 0.01 e in the median, and by about 0.3 e at most, in perchlorates, where our DFT code's match a calculation with all the electrons."}, "notes": ["Sites are numbered by element in the order of the structure's list, and are given only where an element's atoms differ by 0.05 e or more.", "A Bader charge is not an oxidation state: in a salt it's usually smaller, and in an alloy it also counts how the atoms share the space.", "Our own script averages the atoms' charges, and gives any maximum of the density on a bond between two like atoms of a non-metal or metalloid to those atoms.", "Electrons between the atoms, as in an electride, count as an atom's unless the density has a maximum there."], "structure": {"cell": {"a": 14.73, "b": 14.703, "c": 4.462}, "sites": [["La", "2a", 0, 0, 0], ["La", "8q", 0.174, 0.362, 0.5], ["Ni", "4g", 0.4094, 0, 0], ["Ni", "8q", 0.1406, 0.0832, 0.5], ["In", "2c", 0.5, 0, 0.5], ["In", "4g", 0.2258, 0, 0], ["In", "4i", 0, 0.3376, 0], ["In", "4j", 0, 0.192, 0.5], ["In", "8p", 0.1538, 0.1901, 0]], "relaxed_in": "r²SCAN", "starting_structure": "a calculated one from the Materials Project"}, "values": {"mean_charges_e": {"La": 1.38, "Ni": -0.68, "In": -0.26}, "charges_of_unlike_sites_e": {"La1": 1.53, "La2": 1.34, "In1": -0.17, "In2": -0.17, "In3": -0.31, "In4": -0.16, "In5": -0.34}, "mean_basin_volumes_Å3": {"La": 23.1, "Ni": 17.4, "In": 24.0}}, "ground_state": {"method": "r²SCAN", "program": "our DFT code", "energy_above_hull_meV_per_atom": 0, "magnetic_order": "none"}, "run_times": {"this_property": ["Our DFT code, r²SCAN single point with Bader charges (22 atoms, 192 k-points): 42 s on 16 vCPUs (AMD EPYC)."]}}